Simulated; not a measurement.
{"material": "amorphous Sb₁₅Ge₉Te₅₆S₂₀", "nominal_atomic_percent": {"Ge": 9.0, "S": 20.0, "Sb": 15.0, "Te": 56.0}, "how_its_cells_were_made": "A learned potential (a NEP) cooled 6 melts of about 100 atoms (starting temperature 1200 K) at 0.7 K/ps, under 0.3 GPa, and another, PET-MAD, annealed them. VASP, in r²SCAN+rVV10 without spin, then relaxed each glass's atoms and volume at 0 K. The melts were cooled under a load, which was chosen to bring six trial glasses near their measured densities. So fast a quench leaves more disorder than a real glass has, and the composition may really crystallise or unmix.", "cell": "Number 2 of 6. One cell's values scatter about the glass's.", "atoms_in_the_cell": {"Ge": 9, "S": 20, "Sb": 16, "Te": 57}, "structure": {"method": "A learned potential's quench, last relaxed in r²SCAN+rVV10 by our DFT code.", "cubic_cell_side_angstrom": 15.03, "positions_angstrom": {"Ge": [[8.77, 0.95, 8.16], [14.79, 7.1, 12.48], [5.05, 6.38, 0.71], [5.13, 11.17, 10.38], [9.59, 0.07, 5.5], [7.45, 12.68, 2.05], [2.41, 4.59, 2.03], [10.15, 11.38, 4.76], [3.28, 12.0, 13.3]], "S": [[9.02, 13.96, 1.13], [8.96, 1.59, 3.95], [7.6, 2.75, 7.88], [7.22, 5.26, 5.43], [14.81, 9.2, 13.24], [2.92, 6.68, 1.42], [5.94, 11.89, 0.67], [8.88, 14.89, 10.08], [5.7, 12.78, 8.96], [8.02, 14.29, 6.82], [6.53, 6.78, 2.35], [12.65, 6.96, 11.91], [14.3, 7.09, 4.63], [10.78, 13.55, 4.45], [14.14, 8.45, 1.63], [5.36, 11.93, 12.48], [2.54, 3.11, 0.41], [0.98, 9.29, 6.57], [0.25, 5.75, 14.21], [10.73, 1.22, 7.06]], "Sb": [[1.25, 8.61, 4.26], [1.44, 0.65, 6.06], [8.04, 1.14, 0.71], [3.4, 13.77, 8.79], [5.09, 11.12, 6.14], [15.02, 2.36, 0.69], [11.82, 9.33, 2.07], [3.82, 11.9, 2.17], [9.45, 1.38, 11.96], [9.3, 4.54, 6.65], [14.97, 11.16, 0.6], [12.4, 9.4, 12.53], [13.38, 6.28, 0.62], [11.14, 2.79, 3.74], [7.11, 4.5, 3.1], [14.61, 7.17, 7.08]], "Te": [[3.16, 5.12, 12.12], [0.78, 11.49, 3.32], [10.33, 8.11, 14.2], [14.72, 4.52, 2.6], [2.8, 10.1, 9.95], [0.16, 13.81, 14.34], [5.46, 2.06, 9.71], [8.63, 10.5, 2.8], [7.2, 6.99, 12.3], [5.43, 5.35, 10.62], [1.39, 2.51, 10.05], [11.55, 3.49, 14.33], [13.99, 9.46, 9.68], [2.94, 10.06, 0.11], [5.25, 8.31, 13.96], [3.38, 1.15, 11.37], [8.78, 10.38, 13.97], [13.74, 15.0, 5.89], [8.95, 10.75, 6.99], [12.17, 11.64, 0.43], [6.95, 0.62, 13.21], [10.0, 4.85, 2.26], [11.86, 4.53, 9.22], [4.49, 0.92, 7.36], [8.42, 6.33, 8.71], [8.01, 4.93, 14.08], [9.07, 10.89, 11.3], [0.38, 0.29, 8.71], [13.96, 11.77, 8.14], [2.93, 4.88, 7.66], [11.66, 12.88, 9.06], [12.18, 1.41, 1.35], [5.51, 3.99, 14.69], [13.72, 14.37, 3.15], [1.25, 6.4, 10.49], [5.49, 0.83, 1.95], [12.07, 8.11, 7.88], [13.57, 2.85, 12.5], [3.92, 6.51, 5.6], [1.09, 0.68, 2.71], [9.45, 4.7, 10.73], [3.96, 3.92, 3.98], [7.04, 9.44, 9.97], [12.54, 10.47, 4.57], [4.57, 9.67, 3.78], [4.77, 8.69, 7.55], [6.2, 14.04, 3.89], [1.06, 3.67, 5.9], [1.47, 12.07, 11.47], [10.69, 6.98, 5.46], [2.61, 12.57, 6.28], [13.51, 4.07, 6.72], [10.76, 14.11, 13.15], [2.89, 14.14, 14.75], [8.25, 8.28, 5.93], [12.31, 1.93, 10.23], [12.85, 13.83, 11.43]]}}, "density": {"method": "The volume that VASP's r²SCAN+rVV10 gave after the learned potential's quench.", "known_error": "It was about 4% under the measured density in 32 chalcogenide glasses and films.", "g_per_cm3": 5.14}, "thermal_conductivity": {"method": "Calculated by the harmonic theory of Allen and Feldman, in r²SCAN+rVV10 without spin, by our plane-wave PAW DFT code. That relaxed the cell's atoms again at its volume, to 0.003 eV/Å, and found its force constants by perturbation theory, at 300 eV and Γ. They were interpolated to 4×4×4 wavevectors, with the long-ranged forces of the Born charges. A mode's diffusivity sums its couplings to the others by the heat flux, and we gave that sum's delta function a Gaussian's standard deviation of 0.31 meV, which is four spacings of the lower half of the modes. The modes have Bose–Einstein statistics, and the structure is frozen at every temperature. Anharmonicity, the long free paths of sound waves, any electrons' heat and a film's interfaces are left out.", "known_error": "It usually reads low, and it failed its check on changes. For about 35 chalcogenide glasses and films at room temperature, it gave a median of about 0.75 of the measured value, and 0.6 to 1.15 for eight in ten. Most bulk selenides read about 0.7, as did Ge₂Sb₂Te₅, the best-measured film, while one laboratory's films and two Te-rich glasses mostly read high. It followed the changes among bulk Ge–Ga–Se glasses, but among like tellurides it did worse than assuming none. Other temperatures are unchecked, and many such glasses soften or crystallise below 600 K.", "at_300_k_w_per_m_k": 0.131, "along_x_y_and_z_at_300_k_w_per_m_k": [0.129, 0.125, 0.139], "by_temperature_w_per_m_k": {"100 K": 0.123, "150 K": 0.128, "200 K": 0.13, "250 K": 0.131, "300 K": 0.131, "400 K": 0.132, "500 K": 0.132, "600 K": 0.132}}, "dielectric_response": {"method": "Perturbation theory in r²SCAN+rVV10 by our DFT code, on one shifted k-point, with the ions' part from the harmonic modes at Γ. One soft mode can dominate that part in a cell.", "known_error": "These weren't checked against measurements, and defect levels in a quenched cell's gap can inflate them. In 99 chalcogenide cells the electronic constant was a median 6% above that of a method in VASP, and the static one 9%. In this cell, the program warned that the k-points may be too few for this response.", "electronic_dielectric_constant": 14.1, "static_dielectric_constant": 28.1, "mean_born_charges_e": {"Ge": 2.86, "S": -2.28, "Sb": 3.47, "Te": -0.62}}, "run_times": ["r²SCAN+rVV10 relaxation, perturbation theory with a field and Allen–Feldman sums in our DFT code (102 atoms): 2,766 s on 16 vCPUs (AMD EPYC)."]}